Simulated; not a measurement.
{"formula": "C9H14AgN5S3", "space_group": "P6_3/m", "property": "electric field gradients and quadrupole couplings", "method": {"name": "r²SCAN+rVV10", "program": "dft", "known_error": "In our tests on 74 crystals, 83 quadrupole couplings of various elements lay typically 10% from the measured ones, and within 25% four times in five, though small ones can be far off."}, "notes": ["The gradients are for atoms at rest. Vzz is the tensor's principal value of largest size. A coupling is the size of eQVzz/h, for the isotope's tabulated quadrupole moment Q (Stone, IAEA, INDC(NDS)-0833, 2021). A site's number counts its element's sites in the structure's order.", "Our tests had no ²H, and no ¹⁴N in a molecule. Where water or a CH₃, NH₃ or NH₄ group turns, a measured coupling is an average, and can be far smaller.", "The remaining notes are on the crystal's structure and ground state.", "r²SCAN+rVV10 puts Cu's and Ag's filled d levels too high, so such a compound's gap is typically 0.6 to 1.1 eV too narrow, and can close."], "values": {"sites": {"Ag": {"Vzz_1e21_V_per_m2": -2.35, "asymmetry": 0.0}, "C1": {"Vzz_1e21_V_per_m2": -3.16, "asymmetry": 0.01}, "C2": {"Vzz_1e21_V_per_m2": 3.93, "asymmetry": 0.46}, "N1": {"Vzz_1e21_V_per_m2": -1.81, "asymmetry": 0.0, "Vzz_axis": "along c (towards a neighbouring H)", "isotope": "14N", "quadrupole_coupling_size_MHz": 0.897, "highest_NQR_line_MHz": 0.673}, "N2": {"Vzz_1e21_V_per_m2": -5.17, "asymmetry": 0.02, "Vzz_axis": "at right angles to c (towards a neighbouring C)", "isotope": "14N", "quadrupole_coupling_size_MHz": 2.55, "highest_NQR_line_MHz": 1.93}, "H1": {"Vzz_1e21_V_per_m2": 2.82, "asymmetry": 0.0, "isotope": "2H", "quadrupole_coupling_size_MHz": 0.195, "highest_NQR_line_MHz": 0.146}, "H2": {"Vzz_1e21_V_per_m2": 2.68, "asymmetry": 0.06, "isotope": "2H", "quadrupole_coupling_size_MHz": 0.186, "highest_NQR_line_MHz": 0.142}, "H3": {"Vzz_1e21_V_per_m2": 2.69, "asymmetry": 0.05, "isotope": "2H", "quadrupole_coupling_size_MHz": 0.186, "highest_NQR_line_MHz": 0.142}, "S": {"Vzz_1e21_V_per_m2": 20.7, "asymmetry": 0.02, "isotope": "33S", "quadrupole_coupling_size_MHz": 34.7, "highest_NQR_line_MHz": 17.3}}}, "structure": {"cell": {"a": 10.066, "c": 7.117}, "sites": [["Ag", "2b", 0, 0, 0], ["C", "6h", 0.1767, 0.3563, 0.25], ["C", "12i", 0.1761, 0.6236, 0.6425], ["N", "4f", "1/3", "2/3", 0.5752], ["N", "6h", 0.1549, 0.4607, 0.25], ["H", "4f", "1/3", "2/3", 0.0699], ["H", "12i", 0.0984, 0.5102, 0.5866], ["H", "12i", 0.148, 0.7066, 0.5847], ["S", "6h", 0.0027, 0.7903, 0.25]], "relaxed_in": "r²SCAN+rVV10", "starting_structure": "a measured one from the Crystallography Open Database"}, "ground_state": {"method": "r²SCAN+rVV10", "program": "dft", "energy_above_hull_meV_per_atom": 196, "magnetic_order": "none"}, "notes_on_the_results": {"notes": ["By Löwdin's projections, N1's p orbital along the axis of Vzz holds 1.36 electrons, and the two across it 1.22 each on average; N2's p orbital along the axis of Vzz holds 1.46 electrons, and the two across it 1.21 each on average. These counts move charge from anions to cations, so they compare only between sites with like neighbours, and to about 0.03 electron. In our tests such counts followed large changes of a gradient, but not always those of about 10%."]}, "run_times": {"this_property": ["r²SCAN+rVV10 single point with electric field gradients (64 atoms, 96 k-points): 21 s on 16 vCPUs (AMD EPYC).", "r²SCAN+rVV10 single point (64 atoms, 96 k-points): 25 s on 16 vCPUs (AMD EPYC).", "Together these used 12 vCPU-minutes."]}}